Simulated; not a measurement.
{"material": "amorphous SiO₂/largely crystalline HfO₂ with an oxide layer of 75% Dy and 25% Nb", "family": "dipole layers between amorphous silica and largely crystalline hafnia", "design": {"dopant": "Dy", "codopant": "Nb", "share": 25}, "added_cations_1e14_per_cm2": {"Dy": 5.44, "Nb": 1.81}, "method": "Learned potentials made this structure. NEP89 quenched the two films, and PET-MAD relaxed them, and then, with every mass set to 25 u, melted the middle of the stack at 5000 K, held it at 3200 K for 4.5 ps, cooled it to 1400 K in 9 ps and then to 100 K, and relaxed it. r²SCAN in our DFT code at 500 eV (PAW, Γ point, dipole correction) then relaxed it for up to 12 steps, towards 0.12 eV/Å. Atoms tagged 0 stayed where the potentials put them, and those tagged 2 moved as one body. The undoped stacks' and crystalline oxides' values were calculated beforehand in our DFT code, with the same PAW files. A threshold shift is the vacuum step of a blank, which is the same stack with a layer of HfO₂, less this stack's. The learned potential is poor for open 4f shells, so it melted Y in place of Dy, and only the DFT relaxation tells the two apart. There Dy is trivalent, with its 4f electrons held in the core, so their levels are left out of the gap.", "check_against_measurements": "This method missed its check: for six elements, differences between mean shifts were 0.32 V off, where 0.25 was allowed and predicting no change gives 0.44. That supports a large change's direction, and not its size. The other quantities are unchecked. Measured with Dy alone, in other stacks: about −0.25 V from a 1 nm cap, of which an unknown share reached the interface (Van Elshocht et al., Journal of Vacuum Science and Technology B 27, 209, 2009). No measured shift was compared for Nb.", "limits": "There is no silicon channel, gate metal or fixed charge, and the layer was put at the interface by hand. The potentials have no explicit long-range electrostatics. PET-MAD's energies favour large dipoles more than r²SCAN's do, so it probably exaggerates differences between layers. The slab's free faces can set its gap. The melt's height is fixed by an assumed volume for each oxide, which the added thickness mostly repeats.", "note": "This is one small glass. Its step scatters from glass to glass by 0.6 to 1.2 V, depending on the layer, so only the mean of many is a prediction. A state's shares are as our DFT code divides it among the atoms, and another division would give other shares.", "caution": "Some of these results are doubtful; see the notes after them.", "zero_of_the_shifts": "The blank only adds HfO₂ to HfO₂, which should shift nothing, yet its vacuum step lies 0.26 ± 0.05 V from that of the stack with no layer, for an unknown cause. So the zero of these shifts is unsure by about that much, and those from the blank were mostly more negative than the measured ones.", "threshold_shift_of_all_cells_V": {"mean": -0.32, "standard_error": 0.066, "cells": 128, "mean_from_the_stack_with_no_layer": -0.056}, "r2SCAN": {"vacuum_step_hafnia_less_silica_eV": -0.661, "slab_gap_eV": 3.211, "highest_filled_state_shares": {"Si": 0.0, "O": 0.95, "Hf": 0.05, "Dy": 0.01, "Nb": 0.0}, "lowest_empty_state_shares": {"Si": 0.01, "O": 0.33, "Hf": 0.02, "Dy": 0.03, "Nb": 0.61}, "threshold_shift_V": -0.743, "largest_force_left_eV_per_angstrom": 0.123, "dopants": {"Dy": {"effective_coordination_number": 5.68, "oxygen_bond_angstrom": 2.293, "share_of_its_oxygens_on_Si": 0.33, "share_of_its_oxygens_on_Hf": 0.59}, "Nb": {"effective_coordination_number": 4.13, "oxygen_bond_angstrom": 1.895, "share_of_its_oxygens_on_Si": 0.11, "share_of_its_oxygens_on_Hf": 0.44}}, "Si_O_Si_bridges": 44, "oxygens_on_one_Si": 8, "O_O_bonds": 0}, "structure_from_the_learned_potentials": {"cell_angstrom": [10.5, 10.5, 29.0], "elements": "Si O Si O O Si Si O Si O O O O Si O Si O O O O Si O Si O O Si Si Si O O O O Si O O Si O O O Si O O O Si O Si O O O O O O O Si Si O O O O O O O Si Si Si O Si O O Si O O O Hf O O O Hf Hf O Hf O O O O O O O O O O Hf O O O Hf O O O Hf O O O O O Hf O O O Hf O Hf O Hf Hf O Hf O O O O O Hf Hf O Hf Hf O O O Hf O Hf Hf O O Hf O O O Hf O Hf Hf O O Dy O O O O O Nb O Dy Dy Dy Nb O O O Dy O O O Dy", "tags": "0000110001101111111110100001111010101101010011010100110011100000000011001221112122121221222111111121221122212212212212111222111122122112212221111111111111111111111111", "positions_angstrom": [[4.75, 7.036, 8.622], [2.42, 5.132, 5.876], [0.911, 1.338, 6.141], [9.968, 1.146, 5.372], [8.375, 0.577, 12.214], [7.41, 5.727, 9.286], [4.015, 5.354, 6.254], [6.361, 6.863, 8.832], [9.177, 10.267, 5.805], [10.164, 8.373, 9.664], [5.966, 0.189, 11.749], [8.077, 5.046, 7.974], [2.777, 7.1, 11.976], [4.489, 0.542, 11.13], [6.74, 4.72, 10.367], [8.934, 7.975, 10.608], [2.848, 4.855, 10.417], [2.047, 6.585, 14.512], [4.601, 0.832, 9.516], [2.079, 8.526, 9.769], [1.58, 4.606, 9.43], [4.184, 5.686, 7.862], [2.484, 8.602, 11.365], [8.884, 2.545, 8.087], [4.571, 6.675, 5.466], [6.017, 2.934, 6.229], [1.333, 4.062, 6.469], [7.402, 0.136, 10.989], [1.529, 9.072, 12.644], [7.311, 6.104, 12.631], [3.679, 9.659, 11.373], [9.097, 10.41, 7.445], [10.08, 3.782, 13.392], [2.568, 8.235, 5.485], [3.867, 1.743, 11.944], [8.727, 3.839, 7.113], [7.82, 9.136, 10.512], [7.161, 1.051, 9.647], [7.56, 3.459, 6.024], [8.702, 6.612, 13.273], [10.188, 4.301, 6.476], [6.69, 3.544, 12.779], [1.618, 2.688, 5.635], [0.97, 7.788, 8.837], [1.037, 6.143, 9.067], [0.024, 2.2, 11.022], [4.386, 8.223, 7.561], [9.513, 3.036, 12.045], [6.209, 0.022, 7.48], [9.853, 1.135, 9.941], [0.701, 8.116, 7.303], [10.209, 9.089, 5.284], [0.701, 3.478, 10.229], [3.684, 6.004, 11.184], [6.171, 10.5, 5.85], [0.667, 1.459, 7.74], [8.544, 6.502, 10.133], [4.853, 5.367, 12.074], [4.25, 7.084, 10.108], [5.818, 1.536, 5.389], [7.659, 10.104, 5.275], [1.819, 3.884, 7.991], [4.148, 8.184, 5.939], [5.887, 1.155, 8.59], [1.2, 8.951, 5.999], [4.926, 4.071, 5.836], [9.696, 1.158, 8.331], [5.078, 9.391, 5.349], [9.781, 5.387, 13.326], [6.418, 4.882, 11.977], [1.77, 10.483, 6.01], [5.759, 2.565, 7.799], [6.893, 4.26, 20.034], [4.208, 2.557, 23.301], [0.208, 9.561, 21.713], [5.12, 2.656, 17.684], [6.502, 0.892, 20.049], [5.616, 9.658, 19.426], [6.874, 7.807, 22.198], [2.59, 5.8, 18.405], [4.211, 6.056, 23.3], [3.065, 0.808, 23.723], [4.226, 5.278, 16.192], [5.507, 7.805, 23.67], [0.99, 4.228, 20.001], [0.21, 6.059, 21.712], [5.458, 9.56, 21.714], [9.233, 3.178, 14.683], [0.255, 4.307, 23.667], [7.984, 2.557, 21.909], [7.986, 6.057, 21.907], [5.525, 2.857, 19.681], [6.955, 8.12, 20.047], [9.34, 7.355, 19.813], [5.52, 6.154, 18.631], [3.878, 6.106, 19.844], [0.369, 9.423, 18.857], [1.66, 0.913, 20.082], [8.314, 4.307, 23.72], [0.441, 6.136, 19.324], [5.456, 2.558, 21.714], [3.066, 7.808, 23.722], [0.215, 1.917, 17.551], [1.787, 7.62, 20.124], [0.205, 2.556, 21.71], [9.46, 2.556, 23.297], [3.064, 4.308, 23.725], [0.555, 8.812, 15.127], [5.506, 4.306, 23.67], [9.462, 9.556, 23.301], [9.325, 0.962, 19.92], [9.459, 6.056, 23.298], [0.258, 0.808, 23.67], [0.837, 2.629, 15.763], [1.623, 4.307, 22.197], [2.736, 9.558, 21.91], [2.359, 9.603, 19.22], [5.458, 6.057, 21.713], [5.586, 2.196, 15.073], [9.201, 5.082, 18.6], [2.785, 2.262, 15.698], [8.316, 0.809, 23.725], [4.21, 9.557, 23.299], [6.873, 0.807, 22.199], [7.062, 4.372, 16.264], [9.127, 9.448, 19.722], [7.632, 6.217, 19.249], [8.378, 10.133, 14.977], [2.733, 2.558, 21.912], [2.737, 6.056, 21.91], [7.571, 8.653, 16.111], [5.506, 0.809, 23.672], [1.623, 0.806, 22.195], [2.077, 5.948, 16.452], [4.094, 4.143, 20.034], [7.985, 9.558, 21.916], [1.625, 7.807, 22.196], [4.09, 8.245, 19.227], [8.316, 7.804, 23.724], [0.257, 7.808, 23.669], [6.872, 4.307, 22.196], [5.955, 7.735, 15.393], [4.969, 7.33, 16.994], [0.264, 2.244, 19.593], [9.268, 7.844, 12.257], [0.829, 1.178, 11.976], [3.991, 0.617, 16.63], [8.522, 9.549, 17.783], [0.428, 6.772, 17.339], [7.691, 6.964, 17.376], [1.116, 3.381, 13.712], [3.148, 7.849, 16.348], [2.237, 8.434, 14.575], [0.478, 0.878, 14.81], [2.46, 1.427, 13.464], [10.02, 10.04, 13.337], [10.493, 10.201, 16.833], [5.403, 3.728, 16.163], [2.198, 10.157, 17.313], [4.074, 0.369, 18.974], [8.623, 7.179, 14.793], [9.141, 5.507, 16.413], [0.681, 4.543, 16.212], [3.323, 10.064, 14.632], [5.802, 9.31, 17.372], [7.458, 1.933, 13.839]]}, "structure_after_r2SCAN": {"cell_angstrom": [10.5, 10.5, 29.0], "elements": "Si O Si O O Si Si O Si O O O O Si O Si O O O O Si O Si O O Si Si Si O O O O Si O O Si O O O Si O O O Si O Si O O O O O O O Si Si O O O O O O O Si Si Si O Si O O Si O O O Hf O O O Hf Hf O Hf O O O O O O O O O O Hf O O O Hf O O O Hf O O O O O Hf O O O Hf O Hf O Hf Hf O Hf O O O O O Hf Hf O Hf Hf O O O Hf O Hf Hf O O Hf O O O Hf O Hf Hf O O Dy O O O O O Nb O Dy Dy Dy Nb O O O Dy O O O Dy", "tags": "0000110001101111111110100001111010101101010011010100110011100000000011001221112122121221222111111121221122212212212212111222111122122112212221111111111111111111111111", "positions_angstrom": [[4.75, 7.036, 8.622], [2.42, 5.132, 5.876], [0.911, 1.338, 6.141], [9.968, 1.146, 5.372], [8.26, 0.704, 12.152], [7.401, 5.723, 9.276], [4.015, 5.354, 6.254], [6.361, 6.863, 8.832], [9.177, 10.267, 5.805], [10.189, 8.4, 9.687], [5.881, 0.223, 11.704], [8.077, 5.046, 7.974], [2.806, 7.202, 11.996], [4.41, 0.594, 11.071], [6.682, 4.72, 10.32], [8.897, 8.008, 10.555], [2.758, 4.917, 10.444], [1.555, 6.551, 14.27], [4.573, 0.81, 9.455], [2.14, 8.515, 9.664], [1.54, 4.626, 9.412], [4.184, 5.686, 7.862], [2.44, 8.648, 11.268], [8.884, 2.545, 8.087], [4.571, 6.675, 5.466], [6.017, 2.934, 6.229], [1.333, 4.062, 6.469], [7.326, 0.174, 10.959], [1.303, 9.066, 12.36], [7.148, 6.171, 12.497], [3.603, 9.72, 11.344], [9.097, 10.41, 7.445], [9.853, 3.806, 13.302], [2.568, 8.235, 5.485], [3.763, 1.822, 11.806], [8.727, 3.839, 7.113], [7.798, 9.192, 10.456], [7.14, 1.102, 9.635], [7.56, 3.459, 6.024], [8.518, 6.68, 13.17], [10.188, 4.301, 6.476], [6.618, 3.547, 12.711], [1.618, 2.688, 5.635], [0.97, 7.788, 8.837], [0.99, 6.149, 9.039], [-0.051, 2.262, 10.97], [4.386, 8.223, 7.561], [9.396, 3.122, 11.894], [6.209, 0.022, 7.48], [9.83, 1.125, 9.932], [0.701, 8.116, 7.303], [10.209, 9.089, 5.284], [0.642, 3.506, 10.166], [3.636, 6.041, 11.196], [6.171, 10.5, 5.85], [0.667, 1.459, 7.74], [8.541, 6.526, 10.083], [4.754, 5.319, 12.071], [4.248, 7.076, 10.109], [5.818, 1.536, 5.389], [7.659, 10.104, 5.275], [1.819, 3.884, 7.991], [4.148, 8.184, 5.939], [5.887, 1.155, 8.59], [1.2, 8.951, 5.999], [4.926, 4.071, 5.836], [9.696, 1.158, 8.331], [5.078, 9.391, 5.349], [9.526, 5.409, 13.313], [6.327, 4.874, 11.92], [1.77, 10.483, 6.01], [5.759, 2.565, 7.799], [6.316, 4.284, 19.709], [3.59, 2.579, 22.992], [-0.411, 9.583, 21.404], [4.759, 2.477, 17.365], [5.907, 0.861, 19.763], [5.021, 9.583, 19.16], [6.256, 7.829, 21.889], [2.007, 5.869, 18.17], [3.592, 6.078, 22.991], [2.446, 0.83, 23.414], [3.81, 5.176, 15.854], [4.888, 7.827, 23.361], [0.389, 4.248, 19.695], [-0.408, 6.081, 21.403], [4.84, 9.582, 21.405], [8.978, 3.165, 14.551], [-0.363, 4.329, 23.358], [7.366, 2.579, 21.6], [7.368, 6.079, 21.598], [4.986, 2.831, 19.367], [6.389, 8.099, 19.755], [8.732, 7.35, 19.457], [4.943, 6.253, 18.333], [3.363, 6.124, 19.561], [-0.202, 9.474, 18.602], [1.07, 0.948, 19.79], [7.696, 4.329, 23.411], [-0.144, 6.155, 19.038], [4.837, 2.58, 21.405], [2.448, 7.83, 23.413], [-0.263, 1.846, 17.289], [1.078, 7.664, 19.832], [-0.414, 2.578, 21.401], [8.841, 2.578, 22.988], [2.445, 4.33, 23.416], [0.287, 8.854, 14.822], [4.887, 4.328, 23.361], [8.844, 9.578, 22.992], [8.718, 0.992, 19.607], [8.841, 6.078, 22.988], [-0.36, 0.83, 23.36], [0.588, 2.624, 15.649], [1.004, 4.329, 21.888], [2.118, 9.58, 21.601], [1.784, 9.604, 19.022], [4.84, 6.079, 21.404], [5.078, 2.039, 14.652], [8.617, 5.077, 18.261], [2.566, 2.326, 15.616], [7.698, 0.831, 23.416], [3.592, 9.579, 22.99], [6.254, 0.829, 21.89], [6.525, 4.163, 15.844], [8.559, 9.472, 19.443], [7.043, 6.221, 18.921], [8.093, 10.202, 14.806], [2.115, 2.58, 21.603], [2.119, 6.078, 21.601], [7.146, 8.682, 15.808], [4.888, 0.831, 23.363], [1.004, 0.828, 21.886], [1.514, 6.036, 16.243], [3.56, 4.133, 19.643], [7.366, 9.58, 21.607], [1.006, 7.829, 21.887], [3.47, 8.277, 19.334], [7.697, 7.826, 23.415], [-0.361, 7.83, 23.359], [6.254, 4.329, 21.887], [5.584, 7.835, 14.898], [4.692, 7.064, 16.425], [-0.336, 2.261, 19.3], [9.159, 7.884, 12.205], [0.765, 1.27, 11.942], [3.575, 0.389, 16.452], [7.999, 9.488, 17.497], [-0.153, 6.83, 17.012], [7.008, 6.858, 16.973], [0.896, 3.443, 13.644], [2.856, 7.782, 16.017], [1.938, 8.378, 14.275], [0.264, 0.926, 14.653], [2.406, 1.572, 13.398], [9.936, 10.169, 13.12], [10.028, 10.17, 16.55], [4.845, 3.511, 15.809], [1.708, 10.025, 17.069], [3.512, 0.332, 18.707], [8.329, 7.242, 14.672], [8.623, 5.376, 16.112], [0.246, 4.51, 16.126], [2.96, 10.072, 14.401], [5.243, 9.205, 17.092], [7.192, 1.869, 13.827]]}, "notes_on_the_results": {"known_limit": "Where our DFT code holds a lanthanide's 4f shell in the core, it uses pslibrary's PAW files with an added f projector. That projector was set by agreement with VASP, so a repeat in VASP isn't wholly independent. "}, "run_times": ["melt and quench of 2 cells with the learned potential PET-MAD, 64 runs (166 atoms): 2,020 to 5,031 s each on 4 vCPUs (AMD EPYC, Intel Xeon).", "r²SCAN relaxation in our DFT code, 128 runs (166 atoms): 117 to 952 s each on 16 vCPUs (AMD EPYC, Intel Xeon).", "HSE06 single point in our DFT code, 4 runs (166 atoms): 514 to 1,185 s each on 16 vCPUs (AMD EPYC, Intel Xeon)."]}